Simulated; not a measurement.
{"formula": "La2YAl", "space_group": "P4mm", "property": "plasma frequency and Fermi velocity", "method": {"name": "r²SCAN", "program": "The DFT code and BoltzTraP2 26.3.1", "known_error": "In our tests on 28 metals, its plasma frequencies missed the measured ones by 13% in the median and were mostly too high, most of all in the magnets Fe and FeSn, at 1.7 and 2.6 times the measured."}, "notes": ["BoltzTraP2 interpolated the bands from 108 irreducible k-points. The sums over the Fermi surface are at 300 K, without spin–orbit coupling. The plasma frequency is Drude's, unscreened. All electrons are taken to have one mean free path λ, which isn't calculated. Correlations that make electrons heavier are left out.", "These are the figures of the magnetic order that is given, and can change much with that order.", "The remaining notes are on the crystal's structure and ground state.", "r²SCAN can give a metal moments that are too large, or that the real one lacks, and can choose the wrong order."], "structure": {"cell": {"a": 3.747, "c": 8.925}, "sites": [["La", "1a", 0, 0, 0], ["La", "1b", 0.5, 0.5, 0.3014], ["Y", "1a", 0, 0, 0.5853], ["Al", "1b", 0.5, 0.5, 0.775]], "relaxed_in": "r²SCAN", "starting_structure": "a calculated one from the Alexandria database"}, "values": {"plasma_frequency_eV": 2.95, "rms_fermi_velocity_1e5_m_per_s": 3.85, "resistivity_times_mean_free_path_1e-16_ohm_m2": 24.7, "lowest_plasma_frequency_eV": 1.35, "highest_plasma_frequency_eV": 3.49, "resistivity_times_mean_free_path_along_best_axis_1e-16_ohm_m2": 18.3, "resistivity_times_mean_free_path_along_worst_axis_1e-16_ohm_m2": 79.9}, "ground_state": {"method": "r²SCAN", "program": "dft", "energy_above_hull_meV_per_atom": 48, "magnetic_order": "antiferromagnetic"}, "notes_on_the_results": {"notes": ["The plasma frequency is 3.49 eV in the ab plane and 1.35 along c, with a root mean square of 2.95. On their own k-mesh, these sums have 0.70 states per eV and atom at the Fermi level.", "The resistivity times λ is 18.3 × 10⁻¹⁶ Ω m² in the ab plane and 79.9 along c, with a harmonic mean of 24.7."]}, "run_times": {"this_property": ["r²SCAN single point with band energies, 3 runs (8 atoms, 900 k-points, spin-polarised): from 31 s (bands at 108 k-points) to 52 s (bands at 320 k-points) on 16 vCPUs (AMD EPYC), summing to 1.9 min.", "BoltzTraP2, band interpolation and Boltzmann transport, 2 runs (8 atoms, 14 bands): 4 s (45 irreducible k-points) and 4 s (108 irreducible k-points) on 4 vCPUs (AMD EPYC).", "Together these used 31 vCPU-minutes."]}}